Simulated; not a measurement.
{"formula": "Mg2TeS", "space_group": "P3m1", "property": "point defect", "of": {"defect": "interstitial S"}, "method": {"name": "r²SCAN+rVV10 supercell at one k-point, searched from several starting structures in PBEsol, corrected for its size, and set against HSE06's band edges", "program": "VASP 6.6.1, with our DFT code for the band edges and the permittivity, and pydefect 0.10.1 for the correction"}, "notes": ["Charges from 0 to −2 were calculated, in a supercell of 48 atoms whose images lie 11.0 Å apart. There, at one mean-value k-point, away from Γ, VASP relaxed nine defect structures with PBEsol, and then, with r²SCAN+rVV10, the best at each charge that the defect held. A relaxation stops, often at its first step in the second functional, once it is predicted to gain under 4 meV more in the first or 8 meV in the second, and that gain is counted. One that runs out of steps may have up to 50 meV left. The size correction (after Kumagai and Oba) uses a static permittivity of 7.0 to 7.7 by axis.", "Each charge's spin was chosen at a k-point that splits degenerate levels, and in PBEsol unless another came close there, so a higher one may be the true one. Only its likeliest places were calculated, so a lower one may have been missed. Only the nearest neighbours are listed, so longer bonds may be left out.", "The remaining notes are on the crystal's structure and ground state.", "The gap in r²SCAN+rVV10 is typically 20 to 30% too narrow, by our tests.", "With spin–orbit coupling a gap in r²SCAN+rVV10 is usually too narrow, so it needn't be nearer the real one than the gap without."], "caution": "Some of these results are doubtful; see the notes after them.", "structure": {"cell": {"a": 4.275, "c": 6.96}, "sites": [["Mg", "1a", 0, 0, 0], ["Mg", "1b", "1/3", "2/3", 0.4371], ["Te", "1a", 0, 0, 0.5984], ["S", "1b", "1/3", "2/3", 0.0867]], "relaxed_in": "r²SCAN+rVV10", "starting_structure": "a calculated one from the Open Quantum Materials Database"}, "values": {"host_band_gap_eV": 2.4, "stable_charges": [0, -2], "further_charges_may_be_stable": true, "transition_levels": [{"charges": "0/-2", "above_valence_band_eV": 1.2, "below_conduction_band_eV": 1.2}], "formation_energy_with_fermi_level_at_valence_band_top_eV": {"0": 2.27, "-1": 3.58, "-2": 4.66}, "formation_energy_with_fermi_level_in_mid_gap_eV": 2.26, "growth_for_these_energies": {"favours_the_defect": "most", "chemical_potentials_from_elements_at_0_K_eV": {"S": -1.43}, "in_equilibrium_with": ["the phases into which the crystal would decompose, in its place", "solid MgS from the Materials Project", "solid MgTe from the Materials Project", "solid MgTe₂ from the Materials Project"]}, "opposite_growth": {"chemical_potentials_from_elements_at_0_K_eV": {"S": -3.4}, "in_equilibrium_with": ["the phases into which the crystal would decompose, in its place", "elemental Mg", "solid MgS from the Materials Project"], "adds_to_formation_energy_eV": 1.97}, "capture_of_a_carrier": {"charge_before": -1, "captures": "hole", "zero_phonon_line_eV": 1.31, "relaxation_energy_eV": 1.22, "mean_phonon_energy_meV": 14, "huang_rhys_factor": 86.1, "classical_barrier_to_nonradiative_capture_eV": 0.0, "emission_peak_if_radiative_eV": null, "emission_width_at_300_K_eV": null}}, "ground_state": {"method": "r²SCAN+rVV10", "program": "our DFT code", "energy_above_hull_meV_per_atom": 91, "magnetic_order": "none"}, "notes_on_the_results": {"notes": ["Aligned by the mean electrostatic potential, HSE06's valence-band top lies 0.30 eV below r²SCAN+rVV10's, and its conduction-band bottom 0.03 eV above r²SCAN+rVV10's, whose gap is 2.07 eV with the supercell's settings. These values leave out spin–orbit coupling, which narrows the ground state's gap by 0.27 eV. Unless it is said below, a deep level stays put while those edges move, so its depth changes by that edge's shift.", "The level (0/−2) takes more than one electron at once (negative U), and there the charge −1 lies 0.11 eV higher.", "At a charge of −2, it has 6 Mg at 2.56 to 2.63 Å and 3 S at 3.09 Å. At a charge of 0, it has 1 S at 2.07 Å and 2 Mg at 2.38 to 2.43 Å, and one S atom has moved 0.9 Å away from it.", "These energies put the crystal 91 meV per atom above its competing phases of other formulas, so it is taken as level with them, which narrows the chemical potentials' range or fixes them. From its element at 0 K, whatever else that would form, it costs 1.43 eV less.", "At a charge of −1 the defect can capture a hole from the valence-band top, which frees 1.31 eV. The atoms then move, by 12.3 amu^½ Å in mass-weighted distance, and give 1.22 eV to phonons, so the emission peaks at 0.09 eV. Of that relaxation, 0.12 eV is the correction for the cell's size, mostly for the ions' polarisation beyond it. The motion and its forces are only those within the cell. By the forces that set off that motion, the phonons' mean energy is 14 meV, and so the Huang–Rhys factor is 86. That makes the band 0.31 eV wide at half its height in the cold, and 0.60 eV at 300 K. The two states' parabolas cross 0.00 eV up, which is the classical barrier to capture without light. Any error in HSE06's gap passes into these energies. This capture is at the level (0/−1), 1.31 eV above the valence-band top and 1.09 eV below the conduction-band bottom. That isn't among the levels above, since the state at a charge of −1 misses being stable by 0.11 eV where it comes nearest. In that state, with one unpaired electron and 86% of the atoms' spin on two S, it has 3 Mg at 2.41 to 2.57 Å and 1 S at 2.81 Å, and one S atom has moved 1.4 Å away from it. Stiff modes rule the phonons' mean energy, so the Huang–Rhys factor is a lower bound. By these energies so much of what the capture frees goes to phonons that it would hardly give light, so its peak and width are only for information. In our tests in GaN, this method's emission peaks were 0.15 to 0.9 eV too low.", "No run was made at a positive charge, since the search stops where PBEsol shows no level of the defect's own for more holes, so such a state isn't ruled out.", "With the Fermi level less than 0.07 eV below the conduction-band bottom its energy is below zero, so it would form until it had pushed the Fermi level back. No growth is in equilibrium with so unstable a crystal. Its own atoms' chemical potentials are on average 0.09 eV higher than those that are used, and one element's may be many times that, which would shift the formation energies, but not the levels.", "The remaining notes are on the crystal's structure and ground state.", "Another structure of this formula, one from Alexandria in space group I-42d, lies 35 meV per atom below the crystal."], "on_the_method": {"known_error": "This sort of defect wasn't checked systematically, but donors' levels deeper than 0.1 eV were 0.4 eV from measured ones on average, and anion vacancies' 0.6 eV; formation energies were 0.5 eV off for Schottky and Frenkel pairs, nearly all in halides, and a like calculation of neutral oxygen vacancies was 0.8 eV off."}}, "run_times": {"this_property": ["Our DFT code, r²SCAN single point, 2 runs (4 atoms): 9 s (108 k-points) and 10 s (450 k-points) on 4 vCPUs (AMD EPYC).", "Our DFT code, r²SCAN single point with band energies, 2 runs (4 atoms, 108 k-points): 6 s (bands at 3 k-points) and 11 s (bands at 69 k-points) on 4 vCPUs (AMD EPYC).", "Our DFT code, HSE06 single point (4 atoms, 108 k-points): 23 s on 16 vCPUs (Intel Xeon).", "Our DFT code, r²SCAN single point with band energies (4 atoms, 240 k-points, bands at 4 k-points): 4 s on 4 vCPUs (Intel Xeon).", "Our DFT code, r²SCAN DFPT Γ-point phonons, permittivity and Born charges with their ground state (4 atoms, 196 k-points, further k-points of its own for the field's response): 49 s on 4 vCPUs (Intel Xeon).", "pydefect, finite-size charge corrections, 7 runs: 2 to 4 s each on 4 vCPUs (AMD EPYC), summing to 18 s.", "Its runs, timed or not, include those on the perfect crystal, and any on an element, but not those behind its hull of competing phases."]}}